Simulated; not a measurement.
{"formula": "MgCdTe2", "space_group": "R3m", "property": "point defect", "of": {"defect": "Cd on Mg's site"}, "method": {"name": "r²SCAN+rVV10 supercell at one k-point, searched from several starting structures in PBEsol, corrected for its size, and set against HSE06's band edges", "program": "VASP 6.6.1, with our DFT code for the band edges and the permittivity, and pydefect 0.10.1 for the correction", "known_error": "This sort of defect wasn't checked systematically, but donors' levels deeper than 0.1 eV were 0.4 eV from measured ones on average, and anion vacancies' 0.6 eV; formation energies were 0.5 eV off for Schottky and Frenkel pairs, nearly all in halides, and a like calculation of neutral oxygen vacancies was 0.8 eV off."}, "notes": ["Charges from +2 to −2 were calculated, in a supercell of 48 atoms whose images lie 12.1 Å apart. There, at one mean-value k-point, away from Γ, VASP relaxed 15 defect structures with PBEsol, and then, with r²SCAN+rVV10, the best at each charge that the defect held. A relaxation stops, often at its first step in the second functional, once it is predicted to gain under 4 meV more in the first or 8 meV in the second, and that gain is counted. One that runs out of steps may have up to 50 meV left. The size correction (after Kumagai and Oba) uses a static permittivity of 8.6 to 8.7 by axis.", "An electron that might trap itself beside it wasn't sought. Only the nearest neighbours are listed, so longer bonds may be left out.", "The remaining notes are on the crystal's structure and ground state.", "The gap in r²SCAN+rVV10 is typically 20 to 30% too narrow, by our tests.", "With spin–orbit coupling a gap in r²SCAN+rVV10 is usually too narrow, so it needn't be nearer the real one than the gap without."], "caution": "Some of these results are doubtful; see the notes after them.", "values": {"host_band_gap_eV": 2.22, "stable_charges": [0], "transition_levels": [], "formation_energy_with_fermi_level_at_valence_band_top_eV": {"0": -0.01}, "formation_energy_with_fermi_level_in_mid_gap_eV": -0.01, "growth_for_these_energies": {"favours_the_defect": "most", "chemical_potentials_from_elements_at_0_K_eV": {"Cd": 0.0, "Mg": -1.02}, "in_equilibrium_with": ["solid CdTe from the Materials Project"]}}, "structure": {"cell": {"a": 4.585, "c": 22.399}, "sites": [["Mg", "3a", 0, 0, 0], ["Cd", "3a", 0, 0, 0.4986], ["Te", "3a", 0, 0, 0.3725], ["Te", "3a", 0, 0, 0.8755]], "relaxed_in": "r²SCAN+rVV10", "starting_structure": "a calculated one from the Alexandria database"}, "ground_state": {"method": "r²SCAN+rVV10", "program": "our DFT code", "energy_above_hull_meV_per_atom": 2, "magnetic_order": "none"}, "notes_on_the_results": {"notes": ["Aligned by the mean electrostatic potential, HSE06's valence-band top lies 0.25 eV below r²SCAN+rVV10's, and its conduction-band bottom 0.13 eV above r²SCAN+rVV10's, whose gap is 1.84 eV with the supercell's settings. These values leave out spin–orbit coupling, which narrows the ground state's gap by 0.26 eV. Unless it is said below, a deep level stays put while those edges move, so its depth changes by that edge's shift.", "The defect is neutral at every Fermi level, with no level in the gap.", "At a charge of 0, it has 4 Te at 2.81 Å, where Mg had 4 Te at 2.79 Å.", "These energies put the crystal 2 meV per atom above its competing phases of other formulas, which is within the functional's error, so it is taken as level with them, which narrows the chemical potentials' range or fixes them.", "With the Fermi level at the valence-band top, the formation energy is 1.41 eV at a charge of +2. By these runs that charge is never stable, and in a larger cell the defect may not keep it.", "When neutral it costs about nothing, so it mixes freely with the host."]}, "run_times": {"this_property": ["Our DFT code, r²SCAN single point, 2 runs (4 atoms): 4 s (64 k-points) and 8 s (256 k-points) on 4 vCPUs (AMD EPYC).", "Our DFT code, r²SCAN single point with band energies, 3 runs (4 atoms): from 4 s (196 k-points, bands at 4 k-points) to 11 s (64 k-points, bands at 68 k-points) on 4 vCPUs (AMD EPYC), summing to 20 s.", "Our DFT code, HSE06 single point (4 atoms, 64 k-points): 15 s on 16 vCPUs (AMD EPYC).", "Our DFT code, r²SCAN DFPT Γ-point phonons, permittivity and Born charges with their ground state (4 atoms, 108 k-points, 500-point k-mesh for the density and further k-points of its own for the field's response): 48 s on 4 vCPUs (AMD EPYC).", "pydefect, finite-size charge corrections, 14 runs: 2 to 4 s each on 4 vCPUs (AMD EPYC), summing to 31 s.", "Its runs, timed or not, include those on the perfect crystal, and any on an element, but not those behind its hull of competing phases."]}}